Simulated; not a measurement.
{"formula": "RbV5Te8", "space_group": "C2/m", "property": "magnetic ground state among collinear orders", "method": {"name": "r²SCAN+rVV10", "program": "dft", "known_error": "On metals of V to Ni other than oxides and halides in our tests, it told rightly whether a magnet has a net moment or is an antiferromagnet in 82 of 96, made strong magnets' net moments 14% too large on average, and gave moments to 13 of 22 that have no magnetic order. Its competing phases and elements may have used any of our builds. Put on one zero, their energies agreed within 0.13 meV per atom in nine of ten, but about one magnetic run in fifty ended in another state."}, "notes": ["The moments are spins alone, and a site's is that within a sphere whose radius is about 0.4 of its atom's shortest bond.", "A label such as V1 counts that element's sites, in the structure's order.", "The values with spin–orbit coupling rest on a further run, with no atom moved and the spins started along c. All the others leave it out.", "The polarisation is averaged over about 0.1 eV.", "Moments that are too large can reverse the polarisation's sign, as they do in iron.", "In our tests, without rVV10, r²SCAN made most magnetic metals' net moments too large, a few by over half. A weak moment can be several times too large, and even a large one may not be real.", "r²SCAN's large moments on V made several metals' volumes over 5% too large in our tests."], "caution": "Some of these results are doubtful; see the notes after them.", "structure": {"cell": {"a": 20.05, "b": 3.94, "c": 9.732, "beta": 103.79}, "sites": [["Rb", "2a", 0, 0, 0], ["V", "2d", 0, 0.5, 0.5], ["V", "4i", 0.1526, 0, 0.4981], ["V", "4i", 0.2049, 0, 0.8316], ["Te", "4i", 0.0696, 0, 0.6755], ["Te", "4i", 0.2592, 0, 0.3473], ["Te", "4i", 0.334, 0, 0.0054], ["Te", "4i", 0.4113, 0, 0.6763]], "relaxed_in": "r²SCAN+rVV10", "starting_structure": "a calculated one, made by putting other elements into a structure from the Materials Project or the Crystallography Open Database and relaxing it with the learned potential PET-OMat"}, "values": {"magnetic_order": "ferromagnetic", "kind_of_order_is_decided_in_this_method": true, "net_moment_μB_per_formula_unit": 10.02, "magnetisation_T": 0.31, "site_moments_μB": {"V1": 2.01, "V2": 2.08, "V3": 2.07, "Te1": -0.13, "Te2": -0.15, "Te3": -0.14, "Te4": -0.17}, "spin_polarisation_at_fermi_level_percent": 92, "with_spin_orbit": {"sizes_of_spin_moments_μB": {"V": 2.08, "Te": 0.14}, "net_spin_moment_μB_per_formula_unit": 10.24}, "without_it_on_the_same_k_points": {"sizes_of_spin_moments_μB": {"V": 2.07, "Te": 0.15}, "net_spin_moment_μB_per_formula_unit": 10.05}, "list_of_orders": [{"order": "parallel spins", "energy_meV_per_magnetic_atom": 0}, {"order": "spins opposed in none of the V2–V3 pairs at 3.16 Å, none of the V1–V2 pairs at 3.64 Å, all of the V3–V3 pairs at 3.88 Å, none of the V2–V2 pairs at 4.37 Å and none of the V2–V3 pairs at 5.17 Å", "energy_meV_per_magnetic_atom": 18.1}, {"order": "spins opposed in none of the V2–V3 pairs at 3.16 Å, none of the V1–V2 pairs at 3.64 Å, none of the V3–V3 pairs at 3.88 Å, all of the V2–V2 pairs at 4.37 Å and all of the V2–V3 pairs at 5.17 Å", "energy_meV_per_magnetic_atom": 22}, {"order": "spins opposed in all of the V2–V3 pairs at 3.16 Å, none of the V1–V2 pairs at 3.64 Å, none of the V3–V3 pairs at 3.88 Å, all of the V2–V2 pairs at 4.37 Å and none of the V2–V3 pairs at 5.17 Å", "energy_meV_per_magnetic_atom": 42}]}, "ground_state": {"method": "r²SCAN+rVV10", "program": "dft", "energy_above_hull_meV_per_atom": 0}, "notes_on_the_results": {"notes": ["By their coarse meshes of k-points, the list's energies can be several meV off.", "This is the lowest state found from 29 collinear starts. The list's distances and energies, per V, are from rougher runs with fewer k-points, on the structure relaxed from parallel spins. With the two compared states relaxed and with the full k-points, the best other state lies 17.5 meV per V higher. The list leaves out further states, from +29 up.", "It isn't a half-metal: the minority spin has a gap of 0.49 eV, but the Fermi level lies 0.11 eV below it."]}}